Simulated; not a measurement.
{"formula": "La7AsN5", "space_group": "Cmcm", "property": "relaxed structure and formation energy", "method": {"name": "r²SCAN", "program": "dft", "known_error": "On compounds other than oxides and halides in our tests, it missed measured formation enthalpies by 0.06 eV per atom and volumes by 1.6% on average. Its competing phases and elements may have used any of our builds. Put on one zero, their energies agreed within 0.13 meV per atom in nine of ten, but about one magnetic run in fifty ended in another state."}, "notes": ["A learned potential took the relaxation's first steps, and DFT finished it. No distortion of lower symmetry was looked for, except any that an order of spins or orbitals brings, so the crystal may be unstable against one.", "The hull is built from a list of measured and predicted phases of these elements, in the same method. Most of those were relaxed by a learned potential and then loosely by DFT, which in a few left the potential's cell as it was.", "The states at the Fermi level are averaged over about 0.1 eV.", "A label such as La1 counts that element's sites, in the structure's order.", "The formation energy is relative to double hcp La, black As (not its usual form) and N₂ molecules.", "Our list of phases has no other structure of this formula, so none was compared."], "structure": {"cell": {"a": 3.86, "b": 12.508, "c": 22.567}, "sites": [["La", "4c", 0, 0.4889, 0.25], ["La", "8f", 0, 0.0835, 0.6023], ["La", "8f", 0, 0.1813, 0.1636], ["La", "8f", 0, 0.3629, 0.5316], ["As", "4c", 0, 0.8036, 0.25], ["N", "4a", 0, 0, 0], ["N", "8f", 0, 0.2772, 0.0725], ["N", "8f", 0, 0.4466, 0.6419]], "relaxed_in": "r²SCAN", "before_relaxation": {"source": "a guess, made by putting other elements into another crystal's structure, and relaxing or resizing it with learned potentials", "space_group": "Cmcm", "cell": {"a": 3.837, "b": 12.425, "c": 22.398}, "sites": [["La", "4c", 0, 0.4842, 0.25], ["La", "8f", 0, 0.084, 0.6033], ["La", "8f", 0, 0.1813, 0.1644], ["La", "8f", 0, 0.3631, 0.532], ["As", "4c", 0, 0.8014, 0.25], ["N", "4a", 0, 0, 0], ["N", "8f", 0, 0.2777, 0.0715], ["N", "8f", 0, 0.4514, 0.6418]]}}, "values": {"formation_energy_eV_per_atom": -1.465, "energy_above_hull_meV_per_atom": 9, "cohesive_energy_eV_per_atom": 5.64, "band_gap_eV": 0.0, "states_at_fermi_level_per_eV_per_atom": 0.28, "unenhanced_sommerfeld_coefficient_mJ_per_K2_per_mol_of_atoms": 0.67, "density_g_per_cm3": 6.81, "volume_Å3_per_atom": 20.95, "magnetic_order": "none", "dimensions_of_bonding": 3, "is_polar": false, "nearest_neighbours_Å": {"La–N": 2.38, "La–As": 3.02}, "neighbours": {"La1": "2 N at 2.57 Å (143° apart), 2 As at 3.02 Å and 10 La (4 at 3.65, 2 at 3.86 and 4 at 3.96 Å) [1 more As at 3.94 Å]", "La2": "5 N (1 at 2.53, 2 at 2.69 and 2 at 2.73 Å), 12 La at 3.59 to 3.96 Å and 1 As at 3.62 Å [LaN₅As octahedron, uneven bonds]", "La3": "3 N (1 at 2.38 and 2 at 2.55 Å), 2 As at 3.14 Å and 10 La at 3.59 to 3.90 Å", "La4": "6 N at 2.58 to 2.76 Å and 12 La at 3.59 to 3.86 Å [LaN₆ octahedron]", "As": "8 La (2 at 3.02, 4 at 3.14 and 2 at 3.62 Å)", "N1, N2 and N3": "6 La at 2.38 to 2.76 Å"}, "lowest_mixture_of_other_formulas": [{"formula": "La6N5", "space_group": "C2/m", "share_of_atoms": 0.846, "formation_energy_eV_per_atom": -1.408, "structure_is_from": "Alexandria"}, {"formula": "LaAs", "space_group": "Fm-3m", "share_of_atoms": 0.154, "formation_energy_eV_per_atom": -1.838, "structure_is_from": "the Materials Project"}], "energy_above_that_mixture_meV_per_atom": 9}, "notes_on_the_results": {"notes": ["Through its 0 to 2 As and 2 to 6 N, each La shares edges with 6 to 12 La, and corners with 6 to 12 La (La–N/As–La 80 to 180°).", "The relaxed crystal is itself among the listed phases, one built by analogy with a form of La₇PN₅.", "No lower state came from starting with parallel spins."]}, "run_times": {"relaxation_and_ground_state": ["The learned potential PET-MAD, first guess at the structure, which DFT may not use (26 atoms): 12 s on 4 vCPUs (AMD EPYC).", "r²SCAN single point, 2 runs (26 atoms): 37 s (54 k-points, light settings) and 54 s (20 k-points, spin-polarised) on 4 vCPUs (AMD EPYC).", "r²SCAN single point, 3 runs (26 atoms): from 19 s (54 k-points, spin-polarised, light settings) to 40 s (216 k-points) on 16 vCPUs (AMD EPYC), summing to 83 s.", "r²SCAN relaxation (26 atoms, 80 k-points, 6 steps): 42 s on 16 vCPUs (AMD EPYC).", "r²SCAN single point with band energies (26 atoms, 80 k-points, bands at 90 k-points): 46 s on 16 vCPUs (AMD EPYC).", "Together these used 52 vCPU-minutes."]}}